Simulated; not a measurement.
{"formula": "BaMg(CO3)2", "space_group": "R-3c", "property": "point defect", "of": {"defect": "Al on Mg's site"}, "method": {"name": "HSE06 supercell at one k-point, with the atoms held where r²SCAN left them after a search in PBEsol, and corrected for its size", "program": "VASP 6.6.1, with our DFT code for the band gap and the permittivities, and pydefect 0.10.1 for the correction"}, "notes": ["Charges from +1 to −3 were calculated, in a supercell of 80 atoms whose images lie 10.0 Å apart. There, at one mean-value k-point, away from Γ, VASP relaxed 18 defect structures with PBEsol, and then, with r²SCAN, the best at each charge that the defect held. A relaxation stops, often at its first step in the second functional, once it is predicted to gain under 4 meV more in the first or 8 meV in the second, and that gain is counted. One that runs out of steps may have up to 50 meV left. The size correction (after Kumagai and Oba) uses a static permittivity of 8.6 to 13.8 by axis.", "The remaining notes are on the crystal's structure and ground state.", "The gap in r²SCAN is typically 20 to 30% too narrow, by our tests."], "caution": "Some of these results are doubtful; see the notes after them.", "values": {"host_band_gap_eV": 6.28, "stable_charges": null, "transition_levels": [{"charges": "+1/0", "above_valence_band_eV": 5.26, "below_conduction_band_eV": 1.02}, {"charges": "0/-1", "above_valence_band_eV": null, "below_conduction_band_eV": null}, {"charges": "-1/-2", "above_valence_band_eV": null, "below_conduction_band_eV": null}]}, "structure": {"cell": {"a": 5.025, "c": 33.491}, "sites": [["Ba", "6a", 0, 0, 0.25], ["Mg", "6b", 0, 0, 0], ["C", "12c", 0, 0, 0.1306], ["O", "36f", 0.0418, 0.482, 0.2962]], "relaxed_in": "r²SCAN", "starting_structure": "a calculated one from the Materials Project"}, "ground_state": {"method": "r²SCAN", "program": "our DFT code", "energy_above_hull_meV_per_atom": 1, "magnetic_order": "none"}, "notes_on_the_results": {"notes": ["VASP then ran HSE06 on five of the defect's structures and on the perfect cell, with the atoms held. Those are the states that were stable in r²SCAN or might become so, and the hybrid hasn't tested any other charge. The valence-band top is the perfect cell's highest level, moved by r²SCAN's step from its k-point to the true top, and the gap of 6.3 eV is HSE06's by our DFT code.", "The study in r²SCAN has these doubts. At a charge of −1, but for the move of the conduction-band bottom to HSE06's, electrons are bound hardly more deeply than in the perfect crystal, if at all, and may lie on the host. So that charge isn't counted. Whether a charge more negative than 0 is stable isn't known, since that turns on an energy that this method can't give. The hybrid ran only on its structures, so a level beside a charge of −1 isn't settled here either.", "As the Fermi level rises through the gap, the defect's charge seems to go from +1 to 0, then −1, then −2. (+1/0) lies 5.26 eV above the valence-band top and 1.02 eV below the conduction-band bottom. (0/−1) isn't settled, and came out 5.36 eV above the valence-band top and 0.92 eV below the conduction-band bottom. (−1/−2) isn't settled, and came out 5.48 eV above the valence-band top and 0.80 eV below the conduction-band bottom.", "Counting from the valence-band top, the study from r²SCAN's energies, in the same gap, has (+1/0) at 5.08 eV; (0/−1) at 5.17 eV; (−1/−2) at 5.42 eV. Not all of that study's levels are settled.", "At a charge of +1, it has 6 O at 1.92 Å, where Mg had 6 O at 2.06 Å. At a charge of 0, with one unpaired electron and 58% of the atoms' spin on one C, it has 6 O at 1.84 to 1.95 Å, where Mg had 6 O at 2.06 Å. At a charge of −1, with two unpaired electrons and 57% of the atoms' spin on two C, it has 6 O at 1.85 to 1.96 Å, where Mg had 6 O at 2.06 Å. At a charge of −2, with one unpaired electron and 57% of the atoms' spin on one C, it has 6 O at 1.80 to 1.99 Å, where Mg had 6 O at 2.06 Å.", "Each charge's spin was chosen at a k-point that splits degenerate levels, and in PBEsol unless another came close there, so a higher one may be the true one. This Al has its usual valence at a charge of +1, so at −2 the last electrons may be trapped on the host's atoms beside it. Only the nearest neighbours are listed, so longer bonds may be left out.", "HSE06 often makes so wide a gap too narrow, by a few tenths of an eV or, in the widest, by over 2 eV, so levels may lie further from one edge or both than is given, and one just inside the true gap may be missed."], "on_the_method": {"known_error": "Twenty donors' levels were 0.13 eV from measured ones on average, but the eight deeper than 0.1 eV were 0.3 off and the worst 1.2."}}, "run_times": {"this_property": ["Our DFT code, r²SCAN single point (20 atoms, 49 k-points): 8 s on 4 vCPUs (AMD EPYC).", "Our DFT code, HSE06 single point (20 atoms, 25 k-points): 23 s on 16 vCPUs (AMD EPYC).", "Our DFT code, r²SCAN single point with band energies (20 atoms, 100 k-points, bands at 4 k-points): 11 s on 4 vCPUs (AMD EPYC).", "Our DFT code, r²SCAN DFPT Γ-point phonons, permittivity and Born charges with their ground state (20 atoms, 49 k-points, further k-points of its own for the field's response): 29 s on 16 vCPUs (AMD EPYC).", "pydefect, finite-size charge corrections, 23 runs: 2 to 3 s each on 4 vCPUs, summing to 54 s.", "Its runs, timed or not, include those on the perfect crystal, and the semilocal search for the defect's structures."]}}